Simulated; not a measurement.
{"formula": "Cs3Tl2NpSe6", "space_group": "C2/m", "property": "electric field gradients and quadrupole couplings", "method": {"name": "r²SCAN+rVV10", "program": "dft", "known_error": "In our tests on 74 crystals, none a known magnet or with a U, 83 quadrupole couplings lay typically 10% from the measured ones, but small ones can be far off, and in four salts with nearly degenerate d orbitals Fe's Mössbauer splittings were mostly 1.6 to 3 times too large."}, "notes": ["The gradients are for atoms at rest. Vzz is the tensor's principal value of largest size. A coupling is the size of eQVzz/h, for the isotope's tabulated quadrupole moment Q (Stone, IAEA, INDC(NDS)-0833, 2021). A site's number counts its element's sites in the structure's order.", "Spin–orbit coupling is left out, which can move the gradients at and beside Tl and Np. In our tests it moved some heavy elements' by next to nothing, and Bi's in Bi₂Se₃ by over half.", "We haven't compared a gradient at Tl with measurement, so the known error doesn't cover it.", "The gradients are those of the magnetic state, whose order, uneven filling of the orbitals or slight distortion can give a site a gradient or an asymmetry that the structure's symmetry forbids. Where it makes a site's atoms differ, the largest is given. An NQR line leaves out the hyperfine field of that order, which would split it.", "The remaining notes are on the crystal's structure and ground state.", "A partly filled 5f shell has several states in r²SCAN, and a calculation can end in one that is up to 0.1 eV per atom above the lowest, with another gap and another ranking of the magnetic orders.", "The ground state's moments on neptunium are the spins alone, without the orbital moments that spin–orbit coupling brings. The real moments on neptunium, and their order, may be quite different, or they may vanish.", "r²SCAN puts the filled 5f levels of neptunium too high and the empty ones too low, which can close a gap, and then makes its magnetic order unreliable.", "r²SCAN+rVV10 can give a metal moments that are too large, or that the real one lacks, and can choose the wrong order."], "caution": "Some of these results are doubtful; see the notes after them.", "structure": {"cell": {"a": 7.397, "b": 12.847, "c": 8.649, "beta": 106.22}, "sites": [["Cs", "2a", 0, 0, 0], ["Cs", "4g", 0, 0.3251, 0], ["Tl", "4h", 0, 0.1647, 0.5], ["Np", "2d", 0, 0.5, 0.5], ["Se", "4i", 0.2468, 0, 0.6937], ["Se", "8j", 0.2231, 0.3401, 0.6874]], "relaxed_in": "r²SCAN+rVV10", "starting_structure": "a calculated one from the Alexandria database"}, "values": {"sites": {"Cs1": {"Vzz_1e21_V_per_m2": -14.4, "asymmetry": 0.2, "Vzz_axis": "at 40° to its shortest bond (to Se)", "isotope": "133Cs", "quadrupole_coupling_size_MHz": 1.19, "highest_NQR_line_MHz": 0.254}, "Cs2": {"Vzz_1e21_V_per_m2": -14.2, "asymmetry": 0.13, "Vzz_axis": "at 41° to its shortest bond (to Se)", "isotope": "133Cs", "quadrupole_coupling_size_MHz": 1.18, "highest_NQR_line_MHz": 0.252}, "Tl": {"Vzz_1e21_V_per_m2": -3.42, "asymmetry": 0.34}, "Np": {"Vzz_1e21_V_per_m2": null}, "Se1": {"Vzz_1e21_V_per_m2": -12.1, "asymmetry": 0.12}, "Se2": {"Vzz_1e21_V_per_m2": -12.5, "asymmetry": 0.52}}}, "ground_state": {"method": "r²SCAN+rVV10", "program": "dft", "energy_above_hull_meV_per_atom": 93, "magnetic_order": "ferromagnetic", "kind_of_order_is_decided_in_this_method": false}, "notes_on_the_results": {"notes": ["In 10²¹ V/m², Vzz comes out as +2.73 (asymmetry 0.39) at Np. That isn't given as a value, since the f shell may be partly filled, and this calculation can't be relied on for which of its orbitals are filled.", "At Tl, Se1 and Se2, a coarser mesh of k-points may change the gradient by up to a quarter, or by 0.04 × 10²¹ V/m² where it is small.", "The remaining notes are on the crystal's structure and ground state.", "The magnetic order is undecided, since an order that lay near or below parallel spins in rougher runs has no final run on this structure."]}, "run_times": {"this_property": ["r²SCAN+rVV10 single point with electric field gradients, with its SCF unconverged, 2 runs (24 atoms, spin-polarised): 34 min (120 k-points) and 88 min (240 k-points) on 16 vCPUs (Intel Xeon).", "r²SCAN+rVV10 single point with electric field gradients (24 atoms, 240 k-points, spin-polarised): 1.7 h on 16 vCPUs (Intel Xeon).", "r²SCAN+rVV10 single point with electric field gradients (24 atoms, 120 k-points, spin-polarised): 33 min on 32 vCPUs (Intel Xeon).", "Together these used 78 vCPU-hours."]}}